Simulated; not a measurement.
{"property": "nucleation of a metal on a surface: a small cluster, flat against heaped", "metal": "Mo", "atoms": 3, "substrate": "bare monoclinic WO₃(001)", "series": ["Mo clusters on bare monoclinic WO₃(001), by the number of atoms", "Clusters of 3 atoms on bare monoclinic WO₃(001), by the metal", "Clusters of 3 Mo atoms, by the substrate"], "slab": "The slab was cut from the bulk crystal, with 4 layers of octahedra, of which the lowest 2 are held. Half of the outer W keep their upright O. Its back is bare and relaxed. Its cell has 128 atoms. The crystal's relaxed lattice is up to 2.5% from the measured one (Acta Cryst. B 25, 1420), and the slab's W planes lie 3 to 4% further apart than in that relaxed crystal. A metal can give electrons to this oxide's low empty band. Its energies would then depend more on the cell, the k-mesh and any self-trapping, which weren't tested here.", "method": "Plane-wave PAW DFT, with a dipole correction, a 2×2 k-mesh and 0.03 eV of Gaussian smearing, from which the energies are extrapolated to none. r²SCAN+rVV10 (cutoff 570 eV) chose the structures. PBEsol (510 eV) and rev-vdW-DF2 (510 eV) relaxed those again wherever they give a value, with no wider search. All are on r²SCAN+rVV10's lattice. In the DFT code each final energy had a search for lower electronic states with collinear spins, which doesn't try every magnetic order. There is no spin–orbit, zero-point or thermal term, and no vibrations were calculated. The free atom is in each method's lowest state, which needn't be the real atom's.", "search": "The learned potentials PET-MAD-S v1.6.0 and PET-OMat-S v1.0.0 (with D3) and a third one relaxed 454 random, grown and altered starts, some of them as deep as the lone adatom, and any that split or came within 4.3 Å of its periodic image was dropped. r²SCAN+rVV10 at 450 eV on a 1×1 k-mesh shifted off Γ began to relax 25 of their low structures, and went on with 9, of which 4 had the full settings. A potential also chose some of the relaxations' steps, but every structure here ends on DFT's own forces (at most 0.06 eV/Å, or 0.08 in the other relaxed methods).", "definitions": "A cluster is heaped if an atom sits on top of others, or stands over 1.2 Å above one and clearly further from the slab, so an upright one counts. Any other is called flat, and can be tilted, puckered or even three-dimensional. Either may be a saddle. One under which a bond of the slab has parted counts apart, as reacted. Reactions, alloying and defects weren't searched for. But for their difference, the energies are of the lower of flat and heaped, and a positive binding is a gain.", "known_errors": "This method missed our own marks against measurements. In r²SCAN+rVV10, dimers' binding on metals had a median error of 47% (0.09 eV; always guessing the measured median gives 34%), too strong in 6 of 14, with the right sign in 10 of 11 changes over 0.1 eV. Lone atoms' binding, nearly all on metals, had a median error of 26% (0.53 eV; always guessing the measured median gives 15%), too strong in 21 of 26, with the right sign in 48 of 62 changes over 0.1 eV. Whether the flat cluster of six is the lower gave the observed wetting in 50 of 59 pairs, and wrongly said 'wets' in 9 and 'does not wet' in 0, while guessing that metals alone are wetted gets 50. No nitride, silica or passivated face was among these. A search of twice the effort from another seed, on 25 random pairs of this sort, ended over 0.1 eV lower for 8 of 129 structures and as much higher for 1 (by at most 1.2 eV, or 11% of that one's binding against free atoms). It found 6 forms that the first hadn't, and missed 3. With a denser mesh (and a metal one layer thicker) or a wider sheet, the binding per atom of 12 clusters of four against free atoms moved by at most 0.09 eV (2%). Heaped less flat moved by at most 0.11 eV (10% of its mean size), but for one case whose new search missed the lowest heap, by 2.0 eV.", "doubts": ["Some of these results are doubtful; see the notes after them."], "note": "Its heaped form reaches 1.7 Å deeper than the flat one, into the surface or a hollow of it, and so isn't a mound on top.", "energies_eV": {"heaped less flat, for the whole cluster (positive if flat is lower)": {"r²SCAN+rVV10": -0.29, "PBEsol": -0.32}, "binding per atom, against lone adatoms": {"r²SCAN+rVV10": -0.33, "PBEsol": -0.36, "rev-vdW-DF2": -0.19}, "binding of the last atom, against a lone adatom": {"r²SCAN+rVV10": -0.13, "PBEsol": 0.02, "rev-vdW-DF2": -0.02}, "energy per atom over the bulk metal": {"r²SCAN+rVV10": 1.73, "PBEsol": 1.57, "rev-vdW-DF2": 1.7}, "binding per atom, against free atoms": {"r²SCAN+rVV10": 4.25, "PBEsol": 5.55, "rev-vdW-DF2": 5.06}}, "agreement_on_the_sign": {"heaped less flat, for the whole cluster (positive if flat is lower)": "all 2 methods agree", "binding per atom, against lone adatoms": "all 3 methods agree"}, "changes_of_form": ["In rev-vdW-DF2 the flat cluster reacted with the surface."], "reacted_over_the_lowest_intact_in_r²SCAN+rVV10_eV": -0.58, "structures_in_r²SCAN+rVV10": {"surface_cell_ang": [[10.42, 0.0], [-0.04, 10.42]], "flat": {"shape": "planar", "raised_atoms": 0, "distances_between_neighbours_ang": [2.42, 2.78, 2.87], "each_atom's_nearest_in_the_slab_ang": ["O 1.95, O 1.96, O 2.13", "O 1.97, O 2.01, O 2.24", "O 1.99, O 2.02, O 2.07, O 2.08, O 2.17"], "heights_over_the_clean_slab's_highest_atom_but_H_ang": [-0.4, -0.31, -0.89], "largest_move_of_a_slab_atom_but_H_ang": 1.25, "bader_charge_e": 3.94, "atoms'_Hirshfeld_moments_muB": [0.3, -0.2, 0.8], "moment_of_the_cell_muB": -0.5, "work_function_eV": 4.0, "binding_within_the_cluster_lifted_off_and_frozen_eV": 3.16, "binding_of_that_frozen_cluster_to_the_slab_eV": 9.31, "distance_to_its_periodic_image_ang": 8.0, "atoms_from_its_middle_ang": ["Mo -1.22 -0.77 0.13", "Mo 1.19 -0.90 0.22", "Mo 0.03 1.66 -0.36"], "nearest_slab_atoms_ang": ["O -1.42 -1.47 -1.67", "O -1.84 1.09 0.15", "O 1.82 0.96 0.16", "O 1.12 -1.99 -1.46", "O -0.86 1.31 -2.19", "O 1.26 3.00 -1.37", "O -2.25 -2.62 0.29", "O -1.13 3.42 -0.86", "O 2.32 -2.82 0.48", "W 0.17 -0.34 -2.05", "W -2.59 2.11 -1.62", "O 1.89 0.47 -2.39", "W 2.73 -3.16 -1.23", "W -2.53 -3.16 -1.41", "W 2.86 1.93 -1.73", "O 3.85 -1.67 -1.32", "W 0.06 4.66 -1.79"]}, "heaped": {"shape": "planar", "raised_atoms": 1, "distances_between_neighbours_ang": [2.27, 2.41, 3.25], "each_atom's_nearest_in_the_slab_ang": ["O 2.03, O 2.08, O 2.11, O 2.16", "O 2.04, O 2.10", "O 2.05, O 2.06, O 2.18, O 2.22, O 2.30"], "heights_over_the_clean_slab's_highest_atom_but_H_ang": [-2.58, -0.4, -1.01], "largest_move_of_a_slab_atom_but_H_ang": 0.88, "bader_charge_e": 3.43, "atoms'_Hirshfeld_moments_muB": [-0.2, 0.1, -0.2], "moment_of_the_cell_muB": -0.9, "work_function_eV": 4.87, "binding_within_the_cluster_lifted_off_and_frozen_eV": 4.03, "binding_of_that_frozen_cluster_to_the_slab_eV": 8.73, "distance_to_its_periodic_image_ang": 8.5, "atoms_from_its_middle_ang": ["Mo 0.96 0.60 -1.25", "Mo 0.34 0.53 0.93", "Mo -1.29 -1.13 0.32"], "nearest_slab_atoms_ang": ["O 2.46 1.96 -1.03", "O 0.63 -1.46 1.29", "O -0.56 -0.90 -1.58", "O -2.94 -0.38 -0.66", "O 2.55 -0.55 -0.60", "O 0.63 2.61 0.92", "O -0.27 2.29 -1.58", "O -0.58 -3.12 -0.39", "O -3.23 -2.20 0.94", "W 0.98 -1.82 -0.62", "W -1.72 1.02 -1.17", "W 1.02 3.45 -0.63", "O 1.47 -1.97 -2.64", "W 3.97 0.66 -1.11", "W -4.08 -1.97 -0.60", "O -2.95 -3.23 -1.47", "O 0.01 -0.28 -4.35"]}, "reacted": {"shape": "planar", "distances_between_neighbours_ang": [2.28, 2.61, 3.09], "each_atom's_nearest_in_the_slab_ang": ["O 2.10, O 2.11, O 2.14, O 2.17", "O 1.96, O 2.00", "O 1.95, O 1.98, O 2.01, O 2.08, O 2.09"], "heights_over_the_clean_slab's_highest_atom_but_H_ang": [-3.11, -0.95, -1.53], "slab_bonds_parted": {"O–W": 1}, "largest_move_of_a_slab_atom_but_H_ang": 1.96, "bader_charge_e": 4.11, "atoms'_Hirshfeld_moments_muB": [0.0, 0.0, 0.0], "moment_of_the_cell_muB": 0.2, "work_function_eV": 5.02, "distance_to_its_periodic_image_ang": 8.5, "atoms_from_its_middle_ang": ["Mo -0.91 -0.37 -1.25", "Mo -0.34 -0.81 0.91", "Mo 1.25 1.18 0.33"], "nearest_slab_atoms_ang": ["O 0.39 1.35 -1.41", "O -1.07 -2.60 1.24", "O 2.89 1.79 1.26", "O -0.47 1.09 1.52", "O 2.69 0.19 -0.66", "O 0.49 3.11 0.31", "O 0.80 -1.10 -2.21", "O -2.65 0.56 -0.49", "O -2.41 -1.86 -0.89", "W -1.13 1.93 -0.26", "W 1.64 -1.48 -0.54", "O -0.54 0.40 -3.82", "W 3.91 1.79 -0.30", "O 2.74 3.41 -0.77", "O -1.68 2.37 -2.15", "O 0.83 -3.20 -0.68", "W -1.08 -3.57 -0.34", "W -4.04 -0.83 -0.64", "O -1.10 -3.47 -2.25"]}}, "lone_adatom": {"binding_against_the_free_atom_eV": {"r²SCAN+rVV10": 4.58, "PBEsol": 5.91, "rev-vdW-DF2": 5.25}, "in_r²SCAN+rVV10": {"each_atom's_nearest_in_the_slab_ang": ["O 1.95, O 1.96, O 1.98, O 2.04, O 2.05"], "heights_over_the_clean_slab's_highest_atom_but_H_ang": [-1.17], "largest_move_of_a_slab_atom_but_H_ang": 0.45, "bader_charge_e": 1.96, "atoms'_Hirshfeld_moments_muB": [1.0], "moment_of_the_cell_muB": 1.0, "work_function_eV": 5.32}}, "free_atom's_unpaired_electrons": {"r²SCAN+rVV10": 6.0, "PBEsol": 6.0, "rev-vdW-DF2": 6.0, "HSE06+D3(BJ)": 6.0}, "bulk_metal_cohesive_energy_eV": {"r²SCAN+rVV10": 5.99, "PBEsol": 7.12, "rev-vdW-DF2": 6.76}, "clean_slab_in_r²SCAN+rVV10": {"band_edges_from_the_vacuum_on_a_2x2_mesh_through_Gamma_eV": [-8.25, -6.91]}, "other_runs": "Those of the lone adatom, the clean slab and the other references are in this pair's record of two atoms, and each smaller cluster's in its own.", "notes_on_the_results": {"doubts": ["The lone adatom lies 1.2 Å below the slab's highest atom but H, and so in the surface or a hollow of it.", "Under the flat cluster of 2, a slab atom over 4.5 Å away moved by 0.5 Å, so its energy may include a change of the surface itself.", "An atom of the heaped cluster of 2 lies 0.7 Å below the slab's highest atom but H, and so in the surface or a hollow of it.", "Under the flat cluster, a slab atom over 4.5 Å away moved by 0.4 Å, so its energy may include a change of the surface itself.", "An atom of the flat cluster lies 0.9 Å below the slab's highest atom but H, and so in the surface or a hollow of it.", "Under the heaped cluster, a slab atom over 4.5 Å away moved by 0.5 Å, so its energy may include a change of the surface itself.", "An atom of the heaped cluster lies 2.6 Å below the slab's highest atom but H, and so in the surface or a hollow of it.", "The lowest cluster of 2 lies at another depth than this size's, by over 1.5 Å. So a binding that counts from such a one includes a change of place, and can be large and of either sign.", "With 1 and 3 Mo a reacted structure lies lower in r²SCAN+rVV10, so the intact ones that the energies use are only metastable.", "The program questioned the state or energy of the lone adatom in HSE06+D3(BJ) (dispersion_reference_change), the flat cluster of 2 in HSE06+D3(BJ) (dispersion_reference_change), the heaped cluster of 2 in HSE06+D3(BJ) (dispersion_reference_change) and the clean slab in HSE06+D3(BJ) (dispersion_reference_change)."]}, "run_times": ["relaxations with a learned potential, and not DFT, 4 runs (131 atoms): 1 to 29 s each on one shared H100.", "search for a cluster's structures on the learned potential PET-MAD-S v1.6.0 (131 atoms): 1,891 s on 8 vCPUs (AMD EPYC).", "search for a cluster's structures on the learned potential PET-OMat-S v1.0.0 (131 atoms): 1,981 s on 8 vCPUs (AMD EPYC).", "r²SCAN+rVV10 points of a first look at a cluster, in the DFT code, 10 runs (131 atoms): 472 to 1,616 s each on 8 vCPUs (AMD EPYC, AMD EPYC 9755, Intel Xeon).", "r²SCAN+rVV10 points of a first look at a cluster (first steps chosen on PET-OMat-S v1.0.0, corrected to them), in the DFT code, 6 runs (131 atoms): 423 to 1,159 s each on 8 vCPUs (AMD EPYC, AMD EPYC 9755, Intel Xeon).", "r²SCAN+rVV10 points of a first look at a cluster (first steps chosen on PET-MAD-S v1.6.0, corrected to them), in the DFT code, 9 runs (131 atoms): 542 to 1,786 s each on 8 vCPUs (AMD EPYC, AMD EPYC 9755, Intel Xeon).", "r²SCAN+rVV10 points that relax a cluster (first steps chosen on PET-MAD-S v1.6.0, corrected to them), in the DFT code, 5 runs (131 atoms): 702 to 4,194 s each on 8 vCPUs (AMD EPYC, AMD EPYC 9755, Intel Xeon).", "r²SCAN+rVV10 points that relax a cluster, in the DFT code, 3 runs (131 atoms): 605 to 1,110 s each on 8 vCPUs (AMD EPYC, AMD EPYC 9755, Intel Xeon).", "r²SCAN+rVV10 points that relax a cluster (first steps chosen on PET-OMat-S v1.0.0, corrected to them), in the DFT code (131 atoms): 3,290 s on 8 vCPUs (AMD EPYC 9755).", "r²SCAN+rVV10 points that relax a cluster, with the search for lower states (first steps chosen on PET-MAD-S v1.6.0, corrected to them), in the DFT code, 3 runs (131 atoms): 2,071 to 3,368 s each on 16 vCPUs (AMD EPYC, Intel Xeon).", "r²SCAN+rVV10 points that relax a cluster, with the search for lower states, in the DFT code (131 atoms): 4,014 s on 16 vCPUs (Intel Xeon).", "search for a cluster's structures at the lone adatom's depth, on the learned potential PET-MAD-S v1.6.0 (131 atoms): 231 s on 16 vCPUs (AMD EPYC).", "search for a cluster's structures at the lone adatom's depth, on the learned potential PET-OMat-S v1.0.0 (131 atoms): 172 s on 16 vCPUs (AMD EPYC).", "PBEsol points that relax a cluster, with the search for lower states (first steps chosen on PET-MAD-S v1.6.0, corrected to them), in the DFT code, 2 runs (131 atoms): 817 to 1,034 s each on 16 vCPUs (Intel Xeon).", "rev-vdW-DF2 points that relax a cluster, with the search for lower states (first steps chosen on PET-MAD-S v1.6.0, corrected to them), in the DFT code, 2 runs (131 atoms): 1,359 to 3,698 s each on 16 vCPUs (AMD EPYC, Intel Xeon).", "r²SCAN+rVV10 single points of a cluster lifted off its slab, with the search for lower states, in the DFT code, 2 runs (3 atoms): 397 to 690 s each on 8 vCPUs (Intel Xeon)."]}